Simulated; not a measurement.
{"formula": "Na6CoS4", "space_group": "P6_3mc", "property": "surface energy and band edges", "of": {"face": "(0 0 0 1)", "terminations": ["half a plane of Na, with 3 Na at 1.18 Å and S at 1.53 Å beneath it as cut", "half a plane of Na, with Co at 0.79 Å beneath it as cut"]}, "method": {"name": "r²SCAN on a slab, with HSE06 for the band edges that are marked so", "program": "dft", "known_error": "We haven't tested such a face's values against measurement."}, "notes": ["The slab was started in the crystal's magnetic order, and no other was tried at the face.", "The moments are sizes, for each element's outermost atoms, however deep those lie. Each is within a sphere whose radius is about 0.4 of its atom's shortest bond, so a change in that bond at the face changes the value by that alone.", "The cut leaves half of one plane on each side, and a face that ends in a whole plane can have very different values.", "The cut breaks 17.7 Na–S (2.79 to 3.39 Å) and 1.5 Co–S (2.32 Å) bonds per nm², for the two new faces together.", "The slab's two sides differ, so its energy and stress are their means, and any pair of numbers is in the order of the terminations.", "The slab's atoms weren't shaken in DFT, so any distortion that orders the orbitals at the face may have been missed. In our tests with a U on six faces whose ions have a choice of orbitals, shaking lowered two surface energies, by 12 and 23%.", "The slab is bare and stoichiometric. A learned potential (PET-OMat) chose its cut and starting positions, from which r²SCAN relaxed it, with its middle held. A reconstruction may have been missed.", "The remaining notes are on the crystal's structure and ground state.", "r²SCAN can choose the wrong magnetic order, or give one to a crystal that really has none."], "caution": "Some of these results are doubtful; see the notes after them.", "structure": {"cell": {"a": 8.859, "c": 6.85}, "sites": [["Na", "6c", 0.1472, 0.8528, 0], ["Na", "6c", 0.4696, 0.5304, 0.3273], ["Co", "2b", "1/3", "2/3", 0.7115], ["S", "2b", "1/3", "2/3", 0.0507], ["S", "6c", 0.1893, 0.8107, 0.6044]], "relaxed_in": "r²SCAN", "starting_structure": "a measured one from the Crystallography Open Database", "slab": {"atoms": 132, "thickness_A": 20.6, "surface_cell": {"a": 8.86, "b": 15.34, "gamma": 90.0}}}, "values": {"mean_surface_energy_J_per_m2": 0.49, "ionisation_energy_eV": null, "electron_affinity_eV": null, "mean_tensile_surface_stress_averaged_over_directions_N_per_m": -0.1, "outer_atoms_move_out_from_slab_middle_A": [{"Na": -0.41}, {"Na": -0.27}], "moment_within_spheres_of_topmost_atoms_μB": [{"Co": 2.36}, {"Co": 2.29}], "their_moment_within_spheres_in_the_crystal_μB": [{"Co": 2.35}, {"Co": 2.35}]}, "ground_state": {"method": "r²SCAN", "program": "dft", "energy_above_hull_meV_per_atom": 0, "magnetic_order": "antiferromagnetic"}, "notes_on_the_results": {"notes": ["Once relaxed, the slab seems to have an electric field inside, which tilts its levels from one face to the other. So its levels are unreliable, and aren't given as values.", "Relaxing moves Na atoms by up to 1.1 Å, so the values are of a face that has rearranged, and may no longer end as it was cut.", "The remaining notes are on the crystal's structure and ground state.", "Without a U, the gap in r²SCAN of a compound with moments on an open d shell can be several times too narrow."]}, "run_times": {"this_property": ["The learned potential PET-OMat, first guess at the structure, which DFT may not use (44 atoms): 10 s on 4 vCPUs (Intel Xeon).", "The learned potential PET-OMat, screening and relaxations of candidate slabs, 4 runs: from 85 s (at most 96 atoms, 1 face) to 7.8 min (at most 200 atoms, 5 faces) on 16 vCPUs, summing to 16 min.", "r²SCAN relaxation in a fixed cell, 6 runs (spin-polarised, cell with vacuum): from 48 s (44 atoms, 6 k-points, 4 steps) to 33 min (132 atoms, 6 k-points, 5 steps) on 16 vCPUs, summing to 43 min.", "r²SCAN single point, 17 runs (spin-polarised): from 18 s (44 atoms, 18 k-points) to 25 min (132 atoms, 6 k-points, cell with vacuum) on 16 vCPUs, summing to 92 min.", "r²SCAN single point (132 atoms, 28 k-points, spin-polarised, cell with vacuum): 33 min on 32 vCPUs (Intel Xeon).", "r²SCAN single point with band energies, 4 runs (spin-polarised): from 19 s (44 atoms, 8 k-points, bands at 1 k-point) to 19 min (132 atoms, 8 k-points, bands at 17 k-points, cell with vacuum) on 16 vCPUs, summing to 29 min.", "HSE06 single point with band energies (44 atoms, 8 k-points, bands at 1 k-point, spin-polarised): 76 s on 32 vCPUs (Intel Xeon).", "HSE06 single point, 2 runs (spin-polarised, cell with vacuum): 2.6 min (44 atoms, 4 k-points) and 3.5 min (88 atoms, 2 k-points) on 16 vCPUs (AMD EPYC).", "HSE06 single point (88 atoms, 4 k-points, spin-polarised, cell with vacuum): 13 min on 32 vCPUs (Intel Xeon).", "Together these used 75 vCPU-hours.", "These runs were for 4 cuts of its faces together."]}}